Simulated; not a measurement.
{"formula": "Gd2Zn17", "space_group": "R-3m", "property": "magnetic ground state among collinear orders", "method": {"name": "r²SCAN", "program": "dft", "known_error": "On compounds whose moments are Gd's in our tests, it told rightly whether a magnet has a net moment or is an antiferromagnet in 74 of 88, and gave a net moment to 14 of the 68 antiferromagnets. Its competing phases and elements may have used any of our builds. Put on one zero, their energies agreed within 0.13 meV per atom in nine of ten, but about one magnetic run in fifty ended in another state."}, "notes": ["The moments are spins alone, and a site's is that within a sphere whose radius is about 0.4 of its atom's shortest bond.", "r²SCAN can choose the wrong magnetic order in a metal."], "caution": "Some of these results are doubtful; see the notes after them.", "values": {"magnetic_order": "antiferromagnetic", "kind_of_order_is_decided_in_this_method": true, "net_moment_μB_per_formula_unit": 0.0, "site_moments_μB": {"Gd": [7.14, -7.14]}, "list_of_orders": [{"order": "the ground state's order (spins opposed in all of the Gd–Gd pairs at 4.27 Å and 1/3 at 5.12 Å)", "energy_meV_per_magnetic_atom": -15.5}, {"order": "spins opposed in all of the Gd–Gd pairs at 4.27 Å and none at 5.12 Å", "energy_meV_per_magnetic_atom": -15.0}, {"order": "spins opposed in none of the Gd–Gd pairs at 4.27 Å and all at 5.12 Å", "energy_meV_per_magnetic_atom": -14.4}, {"order": "spins opposed in none of the Gd–Gd pairs at 4.27 Å and 2/3 at 5.12 Å", "energy_meV_per_magnetic_atom": -12.5}, {"order": "parallel spins", "energy_meV_per_magnetic_atom": 0}]}, "structure": {"cell": {"a": 8.877, "c": 12.995}, "sites": [["Gd", "6c", 0, 0, 0.3357], ["Zn", "6c", 0, 0, 0.099], ["Zn", "9d", 0.5, 0, 0.5], ["Zn", "18f", 0.2945, 0, 0], ["Zn", "18h", 0.1628, 0.8372, 0.4868]], "relaxed_in": "r²SCAN", "starting_structure": "a measured one from the Crystallography Open Database"}, "ground_state": {"method": "r²SCAN", "program": "dft", "energy_above_hull_meV_per_atom": 0}, "notes_on_the_results": {"notes": ["By their coarse meshes of k-points, the list's energies can be several meV off.", "Spins are opposed in all of the Gd–Gd pairs at 4.27 Å and in 1/3 at 5.13 Å. The spins form (012) layers 1.7 to 3.3 Å apart, two up and two down.", "This is the lowest state found from nine collinear starts. The list's distances and energies, per Gd, are from rougher runs with fewer k-points, on the structure relaxed from parallel spins. With the two compared states relaxed and with the full k-points, this state lies 15.0 meV per Gd below parallel spins. The list leaves out further states, from −11.7 up."]}}